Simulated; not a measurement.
{"formula": "Ti3MoN4", "space_group": "Pm-3m", "property": "Bader charges", "method": {"name": "r²SCAN, with Bader's analysis of the density", "program": "our DFT code", "known_error": "In our tests on over 100 crystals, our DFT code's and VASP's mean charges of an element differed by 0.01 e in the median, and by about 0.3 e at most, in perchlorates, where our DFT code's match a calculation with all the electrons."}, "notes": ["Sites are numbered by element in the order of the structure's list, and are given only where an element's atoms differ by 0.05 e or more.", "A Bader charge is not an oxidation state: in a salt it's usually smaller, and in an alloy it also counts how the atoms share the space.", "Our own script averages the atoms' charges, and gives any maximum of the density on a bond between two like atoms of a non-metal or metalloid to those atoms.", "Electrons between the atoms, as in an electride, count as an atom's unless the density has a maximum there."], "structure": {"cell": {"a": 4.254}, "sites": [["Ti", "3c", 0, 0.5, 0.5], ["Mo", "1a", 0, 0, 0], ["N", "1b", 0.5, 0.5, 0.5], ["N", "3d", 0.5, 0, 0]], "relaxed_in": "r²SCAN", "starting_structure": "an ordered model of a disordered alloy, made by putting other elements into a structure from the Materials Project or the Crystallography Open Database and relaxing it with the learned potential PET-OMat"}, "values": {"mean_charges_e": {"Ti": 1.82, "Mo": 1.64, "N": -1.78}, "charges_of_unlike_sites_e": {"N1": -1.83, "N2": -1.76}, "mean_basin_volumes_Å3": {"Ti": 7.7, "Mo": 10.9, "N": 10.7}}, "ground_state": {"method": "r²SCAN", "program": "our DFT code", "energy_above_hull_meV_per_atom": 95, "magnetic_order": "none"}, "run_times": {"this_property": ["Our DFT code, r²SCAN single point with Bader charges (8 atoms, 1,024 k-points): 8 s on 4 vCPUs (AMD EPYC)."]}}